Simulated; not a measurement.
{"step": "CH3CH2I* → C2H5* + I*", "covered_by": "(EtCp)*, 3 in the cell, or 1.9 a nm²", "abbreviations": {"EtCp": "ethylcyclopentadienyl, C7H9"}, "face": "Ru(0001)", "about": "Part of a network of reactions for the thermal atomic layer deposition of Ru on itself. The slab was cut from the crystal at rev-vdW-DF2's lattice (a = 2.711, c = 4.276 Å), and is 6.4 Å thick, with its lowest 50% of atoms held. In rev-vdW-DF2's tests of this slab with Cl, CO and an adatom, a finer k-mesh than the energies' moved an energy of adsorption by up to 0.01 eV (0.5%), a wider cell (where the site was the same) by 0.01 eV (0.6%), and more held layers by 0.07 eV (3.3%), where the percentages are of those energies' mean size.", "method": "Plane-wave PAW DFT in our DFT code. rev-vdW-DF2 made the structures and vibrations, from starts that learned potentials proposed, and r²SCAN+rVV10, optB88-vdW and RPBE are single points on those structures. optB88-vdW is close kin to rev-vdW-DF2, so their agreement shows little. RPBE has no dispersion, so it binds large fragments too weakly, to the slab and to each other. A star marks what is adsorbed. Energies are electronic, with no zero-point energy unless they say so. PET-MAD ran with D3 dispersion. The slab is Ru100, with its lowest 50 atoms held, in a cell of 1.59 nm² by 25 Å, with a dipole correction. Its k-mesh is 2×2 shifted for structures and 3×3 shifted for energies, which are extrapolated from a Gaussian smearing of 0.2 eV. Each energy had a search for lower electronic states. rev-vdW-DF2's also tested for a magnet, and the other methods have spin only where it found one. In a bond or a structure the slab's atoms are marked (s) and the layer's (l), and z is from the slab's highest atom under the layer alone. Atoms count as bonded within 1.22 times the sum of their covalent radii plus 0.1 Å, and hollows of different stacking aren't told apart. Wavenumbers are with the slab held still, so by the reduced mass the stretch of a bond to one of its atoms is too low, by up to about half where that atom is much the lighter. The layer is held still too, so the stretch of a heavy atom's bond to one of its light atoms can be several times too low. The layer's copies are spectators, and whatever the equation names is added to them. Every structure has that same count, which stay whole on the slab but are arranged anew, and its energy is taken against the layer alone, as its own search arranged it, which needn't be the lowest way. What is added can squeeze the spectators into the rest of a small cell, which can cost more than on a wide face at this coverage. Only a metal atom that is added, bare or in a complex, may bond to spectators, and not if one of its ligands is their like. Any other bond to one counts as another species, and so as another step. Whether such a layer would form, or last at a process's temperature, isn't tested here. Each reactant and product is at its lowest found, in a cell of its own with the whole layer.", "the_layer_alone_in_rev-vdW-DF2": {"copies_by_their_bonds": {"C to 1 Ru (×4); C to 2 Ru": 2, "C to 1 Ru (×5)": 1}}, "search": "The learned potential PET-MAD began 18 scans and 40 guesses with the bonds half made, tried tops in 112 further arrangements of the spectators, and refined the lowest. DFT tried 3 of its lowest paths, and a lower one may exist. Moves between sites, of the spectators too, are taken to be faster than the step.", "known_errors": ["Against 15 barriers of small molecules on Ru, Rh, Ir and NiAl, derived from measurements (three are those of functionals that match molecular beams, one of them RPBE), the mean absolute error was 0.41 eV (46% of the mean size) in rev-vdW-DF2, 0.50 (55%) in r²SCAN+rVV10, 0.35 (39%) in optB88-vdW and 0.16 (18%) in RPBE. On average rev-vdW-DF2 put the 7 from the gas 0.56 eV (77%) too low, the 5 splittings on the surface 0.29 eV (31%) too low and the 3 recombinations 0.28 eV (22%) too high. In rev-vdW-DF2, 29 differences between them of over 0.2 eV (0.87 on average) were 58% off, and 86% had the right sign. So rev-vdW-DF2 missed our pass mark (0.2 eV and 25%, with differences under 50% off and 85% right in sign). RPBE met it. Trends between faces are barely tested. No measured case had a halogen, a precursor or a large ligand, or was on Mo or a silicide.", "That check is of clean faces. Among spectators only two values were checked, water's binding among O on Ru and CO's barrier to burning among O on Rh (with 0.44 of a layer, against the measured 0.5), and the mean absolute error was 0.18 eV (20% of the mean size) in rev-vdW-DF2, 0.33 (37%) in r²SCAN+rVV10, 0.18 (21%) in optB88-vdW and 0.27 (30%) in RPBE. These are too few for a pass.", "A lower arrangement may exist. A fragment that is no step's reactant has seldom had such a start.", "Of 161 random states and tops on covered faces, a search twice as long from another seed found one lower by over 0.1 eV for 29 (18%), by 1.12 eV at most, and only a higher one for 25. It found one for 1 of the 2 that had none.", "In 14 random cases with no spin in the narrower cells, VASP's r²SCAN+rVV10 gave the saddles' heights over their two ends within 0.008 eV of this program's on average (1.0% of their mean size), and 0.04 eV at worst."], "outcome": "The top is a saddle that was converged on DFT's forces, with a negative curvature along its mode. DFT relaxations from its two sides gave the structures before and after it. Those could stop at 0.05 eV/Å, so either may be a shelf and no true minimum.", "top_above_the_reactants_eV": {"covered": {"rev-vdW-DF2": 0.15, "r²SCAN+rVV10": 0.18, "optB88-vdW": 0.15, "RPBE": 0.14, "range": "0.04 eV, 26% of their mean size (0.03 eV without RPBE)"}, "clean": {"rev-vdW-DF2": 0.1, "r²SCAN+rVV10": 0.13, "optB88-vdW": 0.11, "RPBE": 0.16}}, "top_above_the_free_molecule_eV": {"covered": {"rev-vdW-DF2": -1.08, "r²SCAN+rVV10": -1.19, "optB88-vdW": -1.12, "RPBE": 0.08, "range": "1.27 eV, 146% of their mean size (0.11 eV without RPBE)", "signs": "differ, but only by RPBE's"}, "clean": {"rev-vdW-DF2": -1.33, "r²SCAN+rVV10": -1.51, "optB88-vdW": -1.28, "RPBE": -0.28}}, "top_above_the_products_eV": {"covered": {"rev-vdW-DF2": 1.48, "r²SCAN+rVV10": 1.76, "optB88-vdW": 1.45, "RPBE": 0.69, "range": "1.07 eV, 80% of their mean size (0.31 eV without RPBE)"}, "clean": {"rev-vdW-DF2": 1.74, "r²SCAN+rVV10": 1.97, "optB88-vdW": 1.63, "RPBE": 1.49}}, "reaction_energy_eV": {"covered": {"rev-vdW-DF2": -1.32, "r²SCAN+rVV10": -1.58, "optB88-vdW": -1.29, "RPBE": -0.54, "range": "1.04 eV, 88% of their mean size (0.29 eV without RPBE)", "signs": "agree"}, "clean": {"rev-vdW-DF2": -1.63, "r²SCAN+rVV10": -1.84, "optB88-vdW": -1.51, "RPBE": -1.32}}, "rise_of_the_top_from_the_clean_face_eV": {"rev-vdW-DF2": 0.25, "r²SCAN+rVV10": 0.31, "optB88-vdW": 0.16, "RPBE": 0.36, "range": "0.20 eV, 74% of their mean size (0.15 eV without RPBE)", "signs": "agree"}, "rates": {"about": "By transition-state theory, at kT/h over the highest in free energy of the top and the two sides, with no tunnelling, diffusion or count of equivalent paths. Where two fragments meet, a constant is per site, and is to be multiplied by both coverages. The adsorbate's atoms vibrate harmonically on a rigid slab, with imaginary modes and those under 50 cm⁻¹ raised to that, which understates the entropy of what is loosely bound. They leave out the layer's own vibrations and the entropy of its arrangements.", "°C": [200, 300, 400], "forward": {"rev-vdW-DF2_zero_point_change_to_the_top_eV": -0.07, "rev-vdW-DF2_prefactor_over_the_top_at_300_°C_per_s": "5.4e+12", "log10_rate_constant_per_s": {"rev-vdW-DF2": [11.8, 12.0, 12.2], "r²SCAN+rVV10": [11.5, 11.8, 11.9], "optB88-vdW": [11.8, 12.0, 12.2], "RPBE": [11.9, 12.1, 12.2], "range": [0.4, 0.3, 0.3], "range_without_RPBE": [0.3, 0.2, 0.3]}}, "backward": {"rev-vdW-DF2_zero_point_change_to_the_top_eV": -0.04, "rev-vdW-DF2_prefactor_over_the_top_at_300_°C_per_s": "1.8e+13", "log10_rate_constant_per_s": {"rev-vdW-DF2": [-2.1, 0.7, 2.6], "r²SCAN+rVV10": [-5.1, -1.9, 0.4], "optB88-vdW": [-1.8, 0.9, 2.8], "RPBE": [6.3, 7.6, 8.5], "range": [11.4, 9.5, 8.1], "range_without_RPBE": [3.3, 2.8, 2.4]}}, "from_the_gas": {"about": "Of an ideal gas that is trapped at every collision, and then either leaves or takes this step, on 15 sites a nm². It assumes a free way to where the path begins, which may be a ready hole in the layer, so the real chance may be orders of magnitude lower.", "collisions_per_site_and_s_at_10_Pa": [6500.0, 5900.0, 5400.0], "log10_chance_per_collision_if_the_way_in_is_free": {"rev-vdW-DF2": [0.0, 0.0, 0.0], "r²SCAN+rVV10": [0.0, 0.0, 0.0], "optB88-vdW": [0.0, 0.0, 0.0], "RPBE": [-4.1, -3.9, -3.7], "range": [4.1, 3.9, 3.7], "range_without_RPBE": [0.0, 0.0, 0.0]}}}, "in_rev-vdW-DF2": {"apart": {"CH3CH2I*": "I to 3 Ru", "C2H5*": "C to 2 Ru; H to 1 Ru", "I*": "I to 3 Ru"}, "along_the_path": {"before": {"eV_against_the_top_on_the_structures_mesh": -0.09, "parting_C5–I8_Å": 2.34, "bonded": "I to 3 Ru"}, "top": {"eV_against_the_top_on_the_structures_mesh": 0.0, "parting_C5–I8_Å": 2.66, "bonded": "I to 3 Ru"}, "after": {"eV_against_the_top_on_the_structures_mesh": -1.02, "parting_C5–I8_Å": 4.11, "bonded": "H to 3 Ru; I to 3 Ru"}}, "at_the_top": {"bonds_to_the_slab_Å": {"I8–Ru(s)": [2.71, 2.73, 2.91]}, "own_bonds_Å": {"C1–H2": 1.1, "C1–H3": 1.1, "C1–H4": 1.16, "C1–C5": 1.46, "C5–H6": 1.09, "C5–H7": 1.09}, "bader_charge_e": -0.15, "bader_charges_e": {"C1": -0.01, "H2": 0.0, "H3": 0.01, "H4": 0.01, "C5": -0.12, "H6": 0.02, "H7": 0.02, "I8": -0.08}, "work_function_eV": {"the_layer_alone": 3.76, "with_it": 3.66}, "wavenumbers_cm-1": "58i 44 53 73 91 119 143 211 274 573 764 854 975 1070 1152 1257 1351 1398 1429 2197 2943 3006 3040 3127", "to_the_nearest_spectators_Å": ["H3–H(l) 2.14", "I8–H(l) 3.12", "I8–H(l) 3.71"], "structure_Å": "C1 0.00 0.00 3.21; H2 -0.75 0.72 3.58; H3 1.01 0.43 3.30; H4 -0.16 -0.04 2.06; C5 -0.11 -1.32 3.84; H6 0.80 -1.91 3.97; H7 -0.89 -1.49 4.58; I8 -1.20 -3.08 2.17; Ru(s) -2.74 -3.99 -0.13; Ru(s) 0.00 -3.99 -0.11; Ru(s) -1.38 -1.62 -0.11; H(l) 1.05 2.41 2.51; H(l) -3.40 -0.90 2.52; H(l) 1.41 -5.71 2.44"}}, "notes": ["Some of the clean face's values are from a cell of another width.", "Past the top further bonds part, to give C2H4* + H* + I*, so the path doesn't end at the equation's products."], "doubts": ["The barrier to getting through the layer from the gas has no estimate here, and may be what limits this step."], "run_times": ["a search for a fragment's layers with the learned potential PET-MAD (244 atoms): 4,527 s on 16 vCPUs (AMD EPYC).", "anneals by molecular dynamics, and relaxations with a learned potential, and not DFT (148 atoms): 138 s on one shared H100.", "relaxations with a learned potential, and not DFT (148 atoms): 2 s on one shared H100.", "rev-vdW-DF2 relaxation of a slab in our DFT code, 4 runs (148 atoms): 525 to 856 s each on 16 vCPUs (AMD EPYC).", "rev-vdW-DF2 single point on a slab in our DFT code, with a search for lower electronic states, 4 runs (148 to 156 atoms): 71 to 1,251 s each on 16 vCPUs (AMD EPYC).", "a search for a fragment's poses with the learned potential PET-MAD (108 atoms): 499 s on 16 vCPUs (AMD EPYC).", "a search for a step's saddles with the learned potential PET-MAD, 2 runs (108 to 156 atoms): 1,886 to 3,805 s each on 16 vCPUs (Intel Xeon).", "a search for a fragment's poses among spectators with the learned potential PET-MAD (156 atoms): 1,029 s on 16 vCPUs (AMD EPYC).", "rev-vdW-DF2 search for a saddle and its ends in our DFT code, with the learned potential PET-MAD choosing the steps (156 atoms): 5,295 s on 16 vCPUs (Intel Xeon).", "r²SCAN+rVV10 single point on a slab in our DFT code, with a search for lower electronic states, 2 runs (148 to 156 atoms): 337 to 371 s each on 16 vCPUs (AMD EPYC).", "optB88-vdW single point on a slab in our DFT code, with a search for lower electronic states, 2 runs (148 to 156 atoms): 137 to 160 s each on 16 vCPUs (AMD EPYC).", "RPBE single point on a slab in our DFT code, with a search for lower electronic states, 2 runs (148 to 156 atoms): 97 to 179 s each on 16 vCPUs (AMD EPYC, Intel Xeon).", "rev-vdW-DF2 force constants of an adsorbate by finite differences in our DFT code, 2 runs (156 atoms): 859 to 895 s each on 16 vCPUs (AMD EPYC)."]}